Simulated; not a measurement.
{"series": "A molecule breaks one of a surface atom's bonds (the etchant: F₂; the proton's relay: none; the surface: diamond(100)-(2×1), with one F on each dimer atom; the site: 1; the atom's end groups at first: F; the kind of bond: one to the solid; the earlier steps' gas: F₂)", "what_changes": "the number of earlier steps on that atom, and where an atom has unlike bonds the one that breaks", "about": "These values are gathered from the members' own records, and the series may have further members that aren't given here. A pair of members is compared in the methods that have both. The methods disagree on it if two put it in opposite orders, each by more than any stated margin, and it's otherwise too close to tell if one is within that margin. Signs are counted likewise. A percentage is null where the mean size is within the margin. Agreement between methods doesn't show that they're right.", "quantities": [{"quantity": "the adsorption energy, in eV", "methods_and_checks": ["Plane-wave PAW DFT on slabs in the DFT code, with no zero-point terms. A learned potential proposed the structures, r²SCAN+rVV10 converged them, and any other method is a single point on those. Where 17 saddles from the same search were set against experiments, mostly for small molecules on silicon and metals, r²SCAN+rVV10's energy from the gas was off by 0.38 eV on average (70% of their mean size), and too low in 16. Against seven measured activation energies of eliminations from silanes, halodisilanes and germanes in the gas, r²SCAN+rVV10 with zero-point terms was off by 0.18 eV on average (8%), and missed our mark on the changes between like reactions (0.28 eV off, or about 100% of their mean size). On those molecules ωB97M-V (7%) and CCSD(T) (5%) met our marks. The highest step of one atom's removal didn't predict the measured activation energies of eight whole etches of Si and SiO₂, and missed our mark. Three of those, all by halogens or their atoms, had a stage for which no path to a stable product was found, and the other five were off by 0.8 eV on average (about 80%). RPBE has no dispersion term, so can put a state that dispersion binds, as it does a large adsorbed molecule, far too high. The methods' agreement is therefore also counted without it."], "members": [{"member": "0, (*C)₂(*CF)CF, bond to *CF (a dimer bond)", "note": "Its own record lists a doubt. A search for the etchant's first reaction there has a record of its own.", "r²SCAN+rVV10": -0.12, "HSE06-D3(BJ)": -0.04, "rev-vdW-DF2": -0.07, "RPBE": 0.07, "ωB97M-V": -0.1}, {"member": "1, (*C)₂CF₂, bond to *C (a back bond)", "note": "Its own record lists a doubt. A search for the etchant's first reaction there has a record of its own. Earlier steps pressed their atoms into a tight place, and the value includes the relief of any strain there.", "r²SCAN+rVV10": -0.13, "HSE06-D3(BJ)": -0.05, "rev-vdW-DF2": -0.08, "RPBE": 0.08, "ωB97M-V": -0.11}], "agreement": {"margin": 0.03, "all methods but RPBE": {"on_each_member's_sign": {"agree": 2, "disagree": 0}, "on_each_pair's_order": {"agree": 0, "disagree": 0, "too_close_to_tell": 1}}, "all methods": {"on_each_member's_sign": {"agree": 0, "disagree": 2}, "on_each_pair's_order": {"agree": 0, "disagree": 0, "too_close_to_tell": 1}}, "HSE06-D3(BJ) against r²SCAN+rVV10": {"on_each_member's_sign": {"agree": 2, "disagree": 0}, "on_each_pair's_order": {"agree": 0, "disagree": 0, "too_close_to_tell": 1}, "mean_difference": 0.08, "mean_absolute_difference_as_percent_of_the_mean_size": 64.0, "mean_absolute_difference_in_changes_between_members_as_percent_of_their_mean_size": null}, "rev-vdW-DF2 against r²SCAN+rVV10": {"on_each_member's_sign": {"agree": 2, "disagree": 0}, "on_each_pair's_order": {"agree": 0, "disagree": 0, "too_close_to_tell": 1}, "mean_difference": 0.05, "mean_absolute_difference_as_percent_of_the_mean_size": 40.0, "mean_absolute_difference_in_changes_between_members_as_percent_of_their_mean_size": null}, "ωB97M-V against r²SCAN+rVV10": {"on_each_member's_sign": {"agree": 2, "disagree": 0}, "on_each_pair's_order": {"agree": 0, "disagree": 0, "too_close_to_tell": 1}, "mean_difference": 0.02, "mean_absolute_difference_as_percent_of_the_mean_size": 16.0, "mean_absolute_difference_in_changes_between_members_as_percent_of_their_mean_size": null}, "RPBE against r²SCAN+rVV10": {"on_each_member's_sign": {"agree": 0, "disagree": 2}, "on_each_pair's_order": {"agree": 0, "disagree": 0, "too_close_to_tell": 1}, "mean_difference": 0.2, "mean_absolute_difference_as_percent_of_the_mean_size": 160.0, "mean_absolute_difference_in_changes_between_members_as_percent_of_their_mean_size": null}}}]}